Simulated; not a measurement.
{"formula": "In3SbSe6", "space_group": "P2_1/m", "property": "point defect", "of": {"defect": "In vacancy", "site": ["In", "2e", 0.0666, 0.25, 0.3834]}, "method": {"name": "r²SCAN+rVV10 supercell at one k-point, searched from several starting structures in PBEsol, corrected for its size, and set against HSE06's band edges", "program": "VASP 6.6.1, with our DFT code for the band edges and the permittivity, and pydefect 0.10.1 for the correction"}, "notes": ["The remaining notes are on the crystal's structure and ground state.", "Without spin–orbit coupling, a narrow gap in r²SCAN+rVV10 of a compound of Sb, Te, Hg or Tl can be too wide as well as too narrow."], "caution": "Some of these results are doubtful; see the notes after them.", "values": {"stable_charges": null, "transition_levels": null, "formation_energy_with_fermi_level_at_valence_band_top_eV": null, "formation_energy_with_fermi_level_in_mid_gap_eV": null}, "structure": {"cell": {"a": 11.58, "b": 3.947, "c": 12.878, "beta": 118.8}, "sites": [["In", "2e", 0.0666, 0.25, 0.3834], ["In", "2e", 0.2673, 0.25, 0.0463], ["In", "2e", 0.6424, 0.25, 0.6897], ["Sb", "2e", 0.2742, 0.25, 0.763], ["Se", "2e", 0.0497, 0.25, 0.7762], ["Se", "2e", 0.3163, 0.25, 0.4353], ["Se", "2e", 0.4863, 0.25, 0.2578], ["Se", "2e", 0.6419, 0.25, 0.0564], ["Se", "2e", 0.8538, 0.25, 0.9033], ["Se", "2e", 0.8538, 0.25, 0.4183]], "relaxed_in": "r²SCAN+rVV10", "starting_structure": "a calculated one from the Alexandria database"}, "ground_state": {"method": "r²SCAN+rVV10", "program": "our DFT code", "energy_above_hull_meV_per_atom": 50, "magnetic_order": "none"}, "notes_on_the_results": {"notes": ["By its imaginary polar vibration the perfect crystal would distort at 0 K, and these numbers are for the undistorted form.", "Charges from +1 to −3 were calculated, in a supercell of 60 atoms whose images lie 11.6 Å apart. There, at one mean-value k-point, away from Γ, VASP relaxed 34 defect structures with PBEsol, and then, with r²SCAN+rVV10, the best at each charge that the defect held. A relaxation stops, often at its first step in the second functional, once it is predicted to gain under 4 meV more in the first or 8 meV in the second, and that gain is counted. One that runs out of steps may have up to 50 meV left. The size correction (after Kumagai and Oba) uses a static permittivity taken as 17 to over 200 by axis. In our DFT code's perturbation theory with r²SCAN a polar vibration is imaginary, at 59i cm⁻¹, so the crystal has no static permittivity of its own, and that vibration is taken as real and very soft. Of three sites it is on the one that is lowest at a charge of −3, by 1.15 and 1.49 eV in PBEsol. Its other charges were started only there, and on another site its levels may differ.", "The band edges are HSE06's, by our DFT code, 1.1 eV apart. Aligned by the mean electrostatic potential, HSE06's valence-band top lies 0.21 eV below r²SCAN+rVV10's, and its conduction-band bottom 0.16 eV above r²SCAN+rVV10's, whose gap is 0.77 eV with the supercell's settings. These values leave out spin–orbit coupling, which narrows the ground state's gap by 0.02 eV. Unless it is said below, a deep level stays put while those edges move, so its depth changes by that edge's shift.", "The defect's levels aren't settled, since at a charge of +1 the whole cell rearranged. Started from the same rearrangement, the perfect supercell gains nothing that matters in PBEsol, so the rearrangement is the defect's own, and reaches too far for this cell.", "The study goes on without counting those runs of the defect, so none of the numbers below is settled. As the Fermi level rises through the gap, the defect's charge goes from +1 to −1, then −3. (+1/−1) lies 0.31 eV above the valence-band top and 0.83 eV below the conduction-band bottom. It takes more than one electron at once (negative U), and there the charge 0 lies 0.30 eV higher by a hydrogen-like estimate. (−1/−3) lies 0.35 eV above the valence-band top and 0.78 eV below the conduction-band bottom. It takes more than one electron at once (negative U), and there the charge −2 lies 0.33 eV higher by a hydrogen-like estimate.", "At a charge of −3, its 6 nearest Se (at first 2.64 to 3.00 Å away) move by up to 0.3 Å outwards and 0.2 Å inwards. At a charge of −1, one Sb atom nearby moves 1.5 Å away from the site, and then has 6 Se at 2.70 to 3.02 Å, and two Se have formed a bond of 2.47 Å. At a charge of +1, one Se atom nearby moves 2.5 Å, into the empty site, and then has 3 Se at 2.37 to 2.79 Å.", "Formation energy, not settled: −0.22 eV with the Fermi level in mid-gap (0.16 eV at the valence-band top and −1.92 eV at the conduction-band bottom), under the conditions of growth that favour the defect most, with a chemical potential, counted from the element at 0 K, of −1.69 eV for In, in equilibrium with elemental Se and solid In₂Se₃ (structure by analogy). Under the conditions that favour it least, it costs 0.77 eV more. Where the energy is below zero, the defect would form until it had moved the Fermi level. These energies put the crystal 50 meV per atom above its competing phases of other formulas, so it is taken as level with them, which narrows the chemical potentials' range or fixes them.", "At a charge of +1 at least one starting structure didn't settle, or rearranged the whole cell, and is left out. At a charge of −1 or above, the vacancy's holes can bond the anions around it in many ways. So further starting structures brought those anions together, or moved one towards the empty site. The most promising new structures, if any, were also relaxed in r²SCAN+rVV10, and count where it finds them clearly lower. A still lower one isn't ruled out.", "These further numbers aren't settled. Another state at a charge of +1 isn't counted, since the whole cell rearranged. If it is counted, then by r²SCAN+rVV10's own states, at +1, 0, −1 and −3, (+1/−3) lies 0.44 eV above the valence-band top.", "At a charge of +1 it has in effect become Se on In's site beside a vacancy of Se. No barrier to that change was calculated, so a plain vacancy may persist, with other levels. Only the nearest neighbours are listed, so longer bonds may be left out.", "The remaining notes are on the crystal's structure and ground state.", "The crystal's relaxation moved far from the starting structure."], "on_the_method": {"known_error": "This sort of defect wasn't checked systematically, but donors' levels deeper than 0.1 eV were 0.4 eV from measured ones on average, and anion vacancies' 0.6 eV; formation energies were 0.5 eV off for Schottky and Frenkel pairs, nearly all in halides, and a like calculation of neutral oxygen vacancies was 0.8 eV off."}}, "run_times": {"this_property": ["Our DFT code, r²SCAN single point (20 atoms, 18 k-points): 20 s on 4 vCPUs (AMD EPYC).", "Our DFT code, r²SCAN single point (20 atoms, 84 k-points): 17 s on 16 vCPUs (AMD EPYC).", "Our DFT code, r²SCAN single point with band energies, 3 runs (20 atoms, 48 k-points): from 26 s (bands at 56 k-points) to 39 s (bands at 100 k-points) on 16 vCPUs (AMD EPYC), summing to 93 s.", "Our DFT code, HSE06 single point with band energies (20 atoms, 48 k-points, bands at 8 k-points): 11 min on 32 vCPUs (AMD EPYC).", "Our DFT code, r²SCAN single point with band energies (20 atoms, 48 k-points, bands at 4 k-points): 13 s on 16 vCPUs (AMD EPYC).", "Our DFT code, r²SCAN DFPT Γ-point phonons, permittivity and Born charges with their ground state (20 atoms, 48 k-points, 144-point k-mesh for the density and further k-points of its own for the field's response): 6.5 min on 16 vCPUs (AMD EPYC).", "pydefect, finite-size charge corrections, 38 runs: 2 to 4 s each on 4 vCPUs, summing to 1.8 min.", "Its runs, timed or not, include those on the perfect crystal, and any on an element, but not those behind its hull of competing phases."]}}